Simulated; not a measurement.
{"formula": "YSc2Cu9", "space_group": "R-3m", "property": "Bader charges", "method": {"name": "r²SCAN, with Bader's analysis of the density", "program": "our DFT code", "known_error": "In our tests on over 100 crystals, our DFT code's and VASP's mean charges of an element differed by 0.01 e in the median, and by about 0.3 e at most, in perchlorates, where our DFT code's match a calculation with all the electrons."}, "notes": ["Sites are numbered by element in the order of the structure's list, and are given only where an element's atoms differ by 0.05 e or more.", "A Bader charge is not an oxidation state: in a salt it's usually smaller, and in an alloy it also counts how the atoms share the space.", "Our own script averages the atoms' charges, and gives any maximum of the density on a bond between two like atoms of a non-metal or metalloid to those atoms.", "Electrons between the atoms, as in an electride, count as an atom's unless the density has a maximum there."], "values": {"mean_charges_e": {"Y": 1.72, "Sc": 1.52, "Cu": -0.53}, "charges_of_unlike_sites_e": {"Cu1": -0.72, "Cu2": -0.39, "Cu3": -0.54}, "mean_basin_volumes_Å3": {"Y": 15.1, "Sc": 11.6, "Cu": 15.2}}, "structure": {"cell": {"a": 4.995, "c": 24.331}, "sites": [["Y", "3a", 0, 0, 0], ["Sc", "6c", 0, 0, 0.1443], ["Cu", "3b", 0, 0, 0.5], ["Cu", "6c", 0, 0, 0.3327], ["Cu", "18h", 0.166, 0.834, 0.249]], "relaxed_in": "r²SCAN", "starting_structure": "a calculated one from the Alexandria database"}, "ground_state": {"method": "r²SCAN", "program": "our DFT code", "energy_above_hull_meV_per_atom": 10, "magnetic_order": "none"}, "run_times": {"this_property": ["Our DFT code, r²SCAN single point with Bader charges (12 atoms, 500 k-points): 48 s on 4 vCPUs (Intel Xeon)."]}}